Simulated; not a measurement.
{"formula": "Ca2Ni4InSn3", "space_group": "P-4m2", "property": "Bader charges", "method": {"name": "r²SCAN, with Bader's analysis of the density", "program": "our DFT code", "known_error": "In our tests on over 100 crystals, our DFT code's and VASP's mean charges of an element differed by 0.01 e in the median, and by about 0.3 e at most, in perchlorates, where our DFT code's match a calculation with all the electrons."}, "notes": ["Sites are numbered by element in the order of the structure's list, and are given only where an element's atoms differ by 0.05 e or more.", "A Bader charge is not an oxidation state: in a salt it's usually smaller, and in an alloy it also counts how the atoms share the space.", "Our own script averages the atoms' charges, and gives any maximum of the density on a bond between two like atoms of a non-metal or metalloid to those atoms.", "Electrons between the atoms, as in an electride, count as an atom's unless the density has a maximum there.", "The values leave out spin–orbit coupling."], "values": {"mean_charges_e": {"Ca": 1.42, "Ni": -0.6, "In": 0.08, "Sn": -0.18}, "charges_of_unlike_sites_e": {"Ni1": -0.5, "Ni2": -0.49, "Ni3": -0.7, "Sn1": -0.14, "Sn2": -0.2}, "mean_basin_volumes_Å3": {"Ca": 14.4, "Ni": 17.9, "In": 22.1, "Sn": 24.8}}, "structure": {"cell": {"a": 4.409, "c": 10.14}, "sites": [["Ca", "2g", 0, 0.5, 0.239], ["Ni", "1a", 0, 0, 0], ["Ni", "1b", 0.5, 0.5, 0], ["Ni", "2g", 0, 0.5, 0.6318], ["In", "1c", 0.5, 0.5, 0.5], ["Sn", "1d", 0, 0, 0.5], ["Sn", "2g", 0, 0.5, 0.8777]], "relaxed_in": "r²SCAN", "starting_structure": "a calculated one from the Alexandria database"}, "ground_state": {"method": "r²SCAN", "program": "our DFT code", "energy_above_hull_meV_per_atom": 32, "magnetic_order": "none"}, "run_times": {"this_property": ["Our DFT code, r²SCAN single point with Bader charges (10 atoms, 432 k-points): 48 s on 4 vCPUs (AMD EPYC)."]}}